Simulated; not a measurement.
{"formula": "MnAu7", "space_group": "Fm-3m", "property": "band gap", "method": {"name": "HSE06, without phonons or spin–orbit coupling", "program": "dft", "known_error": "In our tests HSE06 closed several narrow gaps, of up to 0.3 eV, and an optical one of 0.75 eV. A zero can also be false where the real crystal has a lower symmetry."}, "notes": ["The remaining notes are on the crystal's structure and ground state.", "r²SCAN can give a metal moments that are too large, or that the real one lacks, and can choose the wrong order."], "caution": "The crystal's structure or ground state is in some doubt; see the notes after the results.", "structure": {"cell": {"a": 8.223}, "sites": [["Mn", "4a", 0, 0, 0], ["Au", "4b", 0.5, 0.5, 0.5], ["Au", "24d", 0, 0.25, 0.25]], "relaxed_in": "r²SCAN", "starting_structure": "a calculated one from the Alexandria database"}, "values": {"band_gap_eV": 0.0}, "ground_state": {"method": "r²SCAN", "program": "dft", "energy_above_hull_meV_per_atom": 43, "band_gap_eV": 0.0, "band_gap_with_spin_orbit_eV": 0.0, "magnetic_order": "antiferromagnetic"}, "notes_on_the_results": {"notes": ["The remaining notes are on the crystal's structure and ground state.", "Another structure of this formula, one from Alexandria in space group I4/mmm, lies 34 meV per atom below the crystal."]}, "run_times": {"this_property": ["HSE06 single point with band energies (16 atoms, 64 k-points, bands at 5 k-points, spin-polarised): 84 s on 32 vCPUs (Intel Xeon).", "HSE06 single point (16 atoms, 64 k-points, spin-polarised): 69 s on 16 vCPUs (Intel Xeon).", "Together these used 63 vCPU-minutes."]}}